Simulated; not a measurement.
{"formula": "CsDyCdSe3", "space_group": "Cmcm", "property": "band gap under pressure", "method": {"name": "r²SCAN+rVV10, from cells of slightly less and more volume with the shape and atoms relaxed, at 0 K", "program": "our DFT code", "known_error": "In our tests of r²SCAN on nine mostly stiff crystals without moments, the gap's dE/d ln V was on average 1.0 eV from the measured one and its dE/dP 7 meV per GPa, though a soft crystal's error per GPa can be many times that; none of those tests used our PAW files with 4f in the core."}, "notes": ["With 4f held in the core, the band edges are those of the other electrons, and the real crystal may have a 4f level between them.", "The remaining notes are on the crystal's structure and ground state.", "Dy is calculated as trivalent, with its 4f electrons held in the core, so their moment and levels are left out. Its PAW file is pslibrary's, regenerated with an added f projector that was set by agreement with VASP.", "The gap in r²SCAN+rVV10 is usually too narrow, but the 4f levels that are left out, above all Pr's and Tb's, can really lie inside a wide gap, and make the real one narrower still."], "values": {"gap_slope_with_pressure_meV_per_GPa": null, "gap_slope_with_log_volume_eV": null, "least_direct_gap_slope_with_log_volume_eV": -1.09, "hydrostatic_bulk_modulus_GPa": 26.2}, "structure": {"cell": {"a": 4.239, "b": 15.825, "c": 11.058}, "sites": [["Cs", "4c", 0, 0.257, 0.25], ["Dy", "4a", 0, 0, 0], ["Cd", "4c", 0, 0.543, 0.25], ["Se", "4c", 0, 0.9407, 0.25], ["Se", "8f", 0, 0.3792, 0.5439]], "relaxed_in": "r²SCAN+rVV10", "starting_structure": "a measured one from the Crystallography Open Database"}, "ground_state": {"method": "r²SCAN+rVV10", "program": "our DFT code", "energy_above_hull_meV_per_atom": 0, "band_gap_eV": 2.63, "magnetic_order_without_4f_moments": "none"}, "notes_on_the_results": {"notes": ["With 2% less and more volume (steps of 0.02 in ln V), and the shape and atoms relaxed, the pressure changes by +0.55 and −0.50 GPa, which is a bulk modulus of 26.2 GPa. Each 1% of volume changes a by 0.22%, b by 0.57% and c by 0.21%.", "The r²SCAN+rVV10 gap changes by −36 meV when squeezed and by +1 meV when stretched. Those make no single slope, as the bottom of the conduction bands moves to another k-point when stretched. The squeezed side alone gives a dE/d ln V of 1.82 eV and the stretched side 0.07, and neither counts as a result.", "The least direct gap changes by +20 meV when squeezed and by −23 meV when stretched, so its dE/d ln V is −1.09 eV and its dE/dP is 41.5 meV per GPa."]}, "run_times": {"this_property": ["Our DFT code, r²SCAN+rVV10 relaxation in a fixed cell, 6 runs (12 atoms, 120 k-points): from 15 s (1 step) to 25 s (4 steps) on 16 vCPUs (AMD EPYC), summing to 2.1 min.", "Our DFT code, r²SCAN+rVV10 single point with band energies, 3 runs (12 atoms, 24 k-points, bands at 54 k-points): 10 to 11 s each on 16 vCPUs (AMD EPYC), summing to 31 s.", "Together these used 41 vCPU-minutes."]}}